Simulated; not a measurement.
{"step": "Zn(hfac)* → Zn* + hfac*", "abbreviations": {"hfac": "hexafluoroacetylacetonate, C5HO2F6"}, "face": "Ir(111)", "about": "Part of a network of reactions for the thermal atomic layer deposition of Ir on itself. The slab was cut from the crystal at rev-vdW-DF2's lattice (a = 3.859 Å), and is 11.1 Å thick, with its lowest 67% of atoms held. In rev-vdW-DF2's tests of this slab with Cl, CO and an adatom, a finer k-mesh than the energies' moved an energy of adsorption by up to 0.02 eV (1.0%), a wider cell (where the site was the same) by 0.05 eV (2.3%), and more held layers by 0.06 eV (2.9%), where the percentages are of those energies' mean size.", "method": "Plane-wave PAW DFT in our DFT code. rev-vdW-DF2 made the structures and vibrations, from starts that learned potentials proposed, and r²SCAN+rVV10, optB88-vdW and RPBE are single points on those structures. optB88-vdW is close kin to rev-vdW-DF2, so their agreement shows little, and RPBE has no dispersion, so it binds large fragments too weakly. A star marks what is adsorbed. Each fragment is alone in its cell on a clean face, where a film that grows is crowded and rough. Energies are electronic, with no zero-point energy unless they say so. The slab is Ir150, with its lowest 100 atoms held, in a cell of 1.61 nm² by 30 Å, with a dipole correction. Its k-mesh is 2×2 shifted for structures and 3×3 shifted for energies, which are extrapolated from a Gaussian smearing of 0.2 eV. Each energy had a search for lower electronic states. rev-vdW-DF2's also tested for a magnet, and the other methods have spin only where it found one. Wavenumbers are with the slab held still, so by the reduced mass the stretch of a bond to one of its atoms is too low, by up to about half where that atom is much the lighter. Reactants and products are each at their lowest found, and apart, from runs that aren't among those timed here. Atoms count as bonded within 1.22 times the sum of their covalent radii plus 0.1 Å, and hollows of different stacking aren't told apart.", "search": "The learned potential PET-MAD began 32 scans, and refined the lowest, which it also tried at 24 other places. Another learned potential climbed from 32 copies of the lowest tops. DFT tried 1 of the lowest paths, and a lower one may exist. Moves between sites and conformers are taken to be faster than the step. One calculator jumped between all these structures, which is the likely cause of any warning on its trajectory's energy.", "known_errors": ["Against 15 barriers of small molecules on Ru, Rh, Ir and NiAl, derived from measurements (three are those of functionals that match molecular beams, one of them RPBE), the mean absolute error was 0.41 eV (46% of the mean size) in rev-vdW-DF2, 0.50 (55%) in r²SCAN+rVV10, 0.35 (39%) in optB88-vdW and 0.16 (18%) in RPBE. On average rev-vdW-DF2 put the 7 from the gas 0.56 eV (77%) too low, the 5 splittings on the surface 0.29 eV (31%) too low and the 3 recombinations 0.28 eV (22%) too high. In rev-vdW-DF2, 29 differences between them of over 0.2 eV (0.87 on average) were 58% off, and 86% had the right sign. So rev-vdW-DF2 missed our pass mark (0.2 eV and 25%, with differences under 50% off and 85% right in sign). RPBE met it. Trends between faces are barely tested. No measured case had a halogen, a precursor or a large ligand, or was on Mo or a silicide.", "In all 26 whole reactions that were checked against tabulated enthalpies (of metal halides, carbonyls and RuO₄), all four methods put the way from the gaseous precursor to the film too far uphill, by a mean 1.6 to 1.9 eV a molecule (47% to 57% of the mean size). Their spread doesn't show this error, and how it's shared among the steps is unknown.", "A random 162 steps were searched again on PET-MAD alone, about three times as hard and from another seed. In rev-vdW-DF2 its top was over 0.1 eV lower (about 14% of a typical barrier) in 24, and that much higher in 11. Only 10 of the lower ones were converged saddles that lead to the products, and those were at most 0.5 eV lower.", "As a test of the program alone, VASP made r²SCAN+rVV10 single points on the same structures for 1099 steps of smaller fragments without spin. Its barriers differed from our DFT code's by a mean 0.004 eV (0.6% of their mean size), and by at most 0.03."], "outcome": "The top is a saddle that was converged on DFT's forces, with a negative curvature along its mode. DFT relaxations from its two sides gave the structures before and after it. Those could stop at 0.05 eV/Å, so either may be a shelf and no true minimum.", "top_above_the_reactants_eV": {"rev-vdW-DF2": 0.47, "r²SCAN+rVV10": 0.58, "optB88-vdW": 0.52, "RPBE": 0.74, "range": "0.27 eV, 47% of their mean size (0.11 eV without RPBE)"}, "reaction_energy_eV": {"rev-vdW-DF2": 0.32, "r²SCAN+rVV10": 0.38, "optB88-vdW": 0.41, "RPBE": 0.62, "range": "0.30 eV, 69% of their mean size (0.09 eV without RPBE)", "signs": "agree"}, "rates": {"about": "By transition-state theory, at kT/h over the highest in free energy of the top and the two sides, with no tunnelling, diffusion or count of equivalent paths. Where two fragments meet, a constant is per site, and is to be multiplied by both coverages. The adsorbate's atoms vibrate harmonically on a rigid slab, with imaginary modes and those under 50 cm⁻¹ raised to that, which understates the entropy of what is loosely bound.", "°C": [200, 300, 400], "forward": {"rev-vdW-DF2_zero_point_change_to_the_top_eV": -0.03, "rev-vdW-DF2_prefactor_over_the_top_at_300_°C_per_s": "1.1e+12", "log10_rate_constant_per_s": {"rev-vdW-DF2": [7.3, 8.2, 8.7], "r²SCAN+rVV10": [6.2, 7.2, 8.0], "optB88-vdW": [6.8, 7.7, 8.4], "RPBE": [4.5, 5.8, 6.7], "range": [2.8, 2.4, 2.0], "range_without_RPBE": [1.1, 1.0, 0.7]}}, "backward": {"rev-vdW-DF2_zero_point_change_to_the_top_eV": -0.01, "rev-vdW-DF2_prefactor_over_the_top_at_300_°C_per_s": "2.5e+12", "log10_rate_constant_per_s": {"rev-vdW-DF2": [10.9, 11.2, 11.4], "r²SCAN+rVV10": [10.4, 10.7, 11.0], "optB88-vdW": [11.3, 11.5, 11.6], "RPBE": [11.3, 11.5, 11.6], "range": [0.9, 0.8, 0.6], "range_without_RPBE": [0.9, 0.8, 0.6]}}}, "in_rev-vdW-DF2": {"apart": {"Zn(hfac)*": "Zn to 3 Ir; O to 1 Ir; C to 1 Ir (×2)", "Zn*": "Zn to 3 Ir", "hfac*": "O to 1 Ir; C to 1 Ir (×3); O to 2 Ir"}, "along_the_path": {"before": {"eV_against_the_top_on_the_structures_mesh": -0.27, "parting_Zn1–O2_Å": 2.12, "bonded": "Zn to 3 Ir; O to 1 Ir (×2); C to 1 Ir (×3)"}, "top": {"eV_against_the_top_on_the_structures_mesh": 0.0, "parting_Zn1–O2_Å": 2.65, "bonded": "Zn to 2 Ir; O to 1 Ir (×2); C to 1 Ir (×3)"}, "after": {"eV_against_the_top_on_the_structures_mesh": -0.09, "parting_Zn1–O2_Å": 3.41, "bonded": "Zn to 3 Ir; O to 1 Ir (×2); C to 1 Ir (×3)"}}, "at_the_top": {"bonds_to_the_slab_Å": {"Zn1–Ir(s)": [2.52, 2.53], "O2–Ir(s)": [2.04], "C3–Ir(s)": [2.19], "C4–Ir(s)": [2.15], "C6–Ir(s)": [2.22], "O7–Ir(s)": [2.07]}, "own_bonds_Å": {"O2–C3": 1.38, "C3–C4": 1.49, "C4–C6": 1.46, "C6–O7": 1.34, "C6–C8": 1.54, "C8–F9": 1.35, "C8–F10": 1.35, "C8–F11": 1.35, "C3–C12": 1.54, "C12–F13": 1.36, "C12–F14": 1.35, "C12–F15": 1.35}, "bader_charge_e": -0.6, "bader_charges_e": {"Zn1": 0.52, "O2": -0.97, "C3": 0.5, "C4": -0.08, "C6": 0.6, "O7": -0.97, "C8": 1.74, "F9": -0.64, "F10": -0.61, "F11": -0.63, "C12": 1.75, "F13": -0.62, "F14": -0.64, "F15": -0.64}, "work_function_eV": {"clean": 5.75, "with_it": 5.66}, "d_band_centre_of_the_bonded_atoms_when_clean_eV": -2.13, "largest_move_of_a_slab_atom_Å": 0.19, "wavenumbers_cm-1": "41i 56 61 63 66 67 82 99 112 170 174 185 205 232 241 298 303 378 392 448 470 481 500 513 547 568 607 651 691 729 781 799 920 968 989 1059 1077 1091 1104 1144 1175 1200 1243 1363 3054", "structure_Å": "Zn1 0.00 0.00 2.09; O2 -0.52 -2.60 1.96; C3 -0.67 -3.97 2.07; C4 0.63 -4.69 2.16; H5 0.57 -5.68 2.63; C6 1.96 -4.10 2.20; O7 2.31 -2.81 2.08; C8 2.95 -4.85 3.12; F9 2.78 -6.19 3.12; F10 2.75 -4.42 4.39; F11 4.24 -4.60 2.81; C12 -1.62 -4.29 3.24; F13 -1.08 -3.85 4.41; F14 -2.82 -3.69 3.10; F15 -1.82 -5.62 3.37; Ir(s) -1.43 0.03 0.01; Ir(s) 1.43 0.04 0.02; Ir(s) -0.05 -2.32 -0.01; Ir(s) -1.36 -4.70 0.13; Ir(s) 1.43 -4.81 0.17; Ir(s) 2.73 -2.37 0.09"}}, "notes": ["Whatever has over nine atoms other than H is in a wider cell than the rest. Each energy is taken against its own cell's clean slab."], "run_times": ["a search for a fragment's poses with the learned potential PET-MAD (165 atoms): 1,362 s on 16 vCPUs (AMD EPYC).", "a search for a step's saddles with the learned potential PET-MAD (165 atoms): 4,507 s on 16 vCPUs (Intel Xeon).", "rev-vdW-DF2 search for a saddle and its ends in our DFT code, with the learned potential PET-MAD choosing the steps (165 atoms): 2,343 s on 16 vCPUs (Intel Xeon).", "rev-vdW-DF2 relaxation of a slab in our DFT code (150 atoms): 177 s on 16 vCPUs (AMD EPYC).", "a run of our DFT code that needed more memory, 2 runs (150 to 165 atoms): 260 to 286 s each on 16 vCPUs (AMD EPYC).", "rev-vdW-DF2 single point on a slab in our DFT code, with a search for lower electronic states, 2 runs (150 to 165 atoms): 846 to 962 s each on 32 vCPUs (AMD EPYC, Intel Xeon).", "r²SCAN+rVV10 single point on a slab in our DFT code, with a search for lower electronic states, 2 runs (150 to 165 atoms): 475 to 1,079 s each on 16 vCPUs (AMD EPYC, Intel Xeon).", "optB88-vdW single point on a slab in our DFT code, with a search for lower electronic states, 2 runs (150 to 165 atoms): 189 to 518 s each on 16 vCPUs (AMD EPYC, Intel Xeon).", "RPBE single point on a slab in our DFT code, with a search for lower electronic states, 2 runs (150 to 165 atoms): 123 to 167 s each on 16 vCPUs (AMD EPYC).", "rev-vdW-DF2 single point on a slab in our DFT code, with a search for lower electronic states (150 atoms): 111 s on 16 vCPUs (AMD EPYC).", "searches for saddles and their ends with a learned potential, and not DFT (165 atoms): 31 s on one shared H100.", "rev-vdW-DF2 force constants of an adsorbate by finite differences in our DFT code, 3 runs (165 atoms): 1,772 to 2,130 s each on 16 vCPUs (AMD EPYC)."]}